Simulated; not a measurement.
{"formula": "Cs4Ag3CuF12", "space_group": "Im-3m", "property": "orbital make-up of the electronic states", "method": {"name": "r²SCAN+U (U = 3 eV on Cu), with Löwdin's projections of the states", "program": "our DFT code", "known_error": "In our tests on eleven compounds of Cr to Ni, VASP's U, which acts on other orbitals than our DFT code's, gave the d states 1 to 9 points more of the valence edge, in one made the lowest empty state another band's, and moved the d states' centre up by up to 0.4 eV and the anion's p down by up to 0.6 in the five where those were compared, while another choice of orbitals often changes a share by 10 to 60% of itself."}, "notes": ["Our DFT code projects the states on free atoms' orbitals, made orthogonal by Löwdin's method, and our own script averages over energy, so counts and shares are approximate.", "A shell's centre is the mean energy of the middle 80% of its filled states, over all its element's atoms, and its marks are the means around their 10% and 90% points. Its count includes its share of the bonds, so a formally empty shell has one too.", "What a shell has below the lowest energy that is counted, as in the 2s bands of N, O and F, is left out, so its count can be short.", "Energies are from the Fermi level, and states are counted down to −12 eV, or −17 for Cs 5p. A shell may have gaps between its marks, so its centre is a mean and needn't be a level. Weight in a distant band can pull a mark far out, and the centre too.", "The U lowers the filled states of the shell that it acts on and raises the empty ones, so these figures depend on its size.", "Densities of states are of both spins, and are converged to about 5%, except beside narrow peaks and in dips. Those at the Fermi level are averaged over about 0.1 eV, so beside a steep edge they take in its tail.", "The empty d shell of Cs isn't projected on, though those of Ca, Sr and Ba are. So the other atoms' figures take in part of that weight, and can read up to about a fifth higher than they would beside one of those three.", "The rest of the states lies in shells that aren't named, such as most elements' outer s, or in no orbital, as between the atoms. Most metals' empty p shells aren't projected on, so their neighbours' counts and shares take in part of that weight.", "These states are calculated without spin–orbit coupling, which would split Cs 5p.", "The remaining notes are on the crystal's structure and ground state.", "r²SCAN+U can choose the wrong magnetic order, or give one to a crystal that really has none."], "caution": "The crystal's structure or ground state is in some doubt; see the notes after the results.", "structure": {"cell": {"a": 8.774}, "sites": [["Cs", "8c", 0.25, 0.25, 0.25], ["Ag", "6b", 0, 0.5, 0.5], ["Cu", "2a", 0, 0, 0], ["F", "12d", 0.25, 0, 0.5], ["F", "12e", 0.2192, 0, 0]], "relaxed_in": "r²SCAN+U (U = 3 eV on Cu)", "starting_structure": "a calculated one from the Alexandria database"}, "values": {"filled_shells": {"Cs 5p": {"electrons_per_atom": 6.0, "centre_eV": -6.11, "lower_mark_eV": -6.6, "upper_mark_eV": -4.1}, "Ag 4d": {"electrons_per_atom": 9.5, "centre_eV": -2.42, "lower_mark_eV": -4.8, "upper_mark_eV": -1.1}, "Cu 3d": {"electrons_per_atom": 8.8, "centre_eV": -5.5, "lower_mark_eV": -7.3, "upper_mark_eV": -2.5}, "F 2p": {"electrons_per_atom": 5.7, "centre_eV": -3.28, "lower_mark_eV": -5.5, "upper_mark_eV": -1.8}}, "states_at_the_fermi_level_per_eV_per_atom": 0.13, "mean_states_per_eV_per_atom_in_ranges_from_the_fermi_level": {"−1.5 to 0 eV": 0.27, "−0.3 to 0 eV": 0.12, "0 to 0.3 eV": 0.22, "0 to 1.5 eV": 0.13}, "shares_at_the_fermi_level_percent": {"Ag 4d": 56, "F 2p": 38, "Cu 3d": 1, "the rest": 4}, "states_at_the_fermi_level_per_eV_per_atom_of_its_element": {"Ag 4d": 0.48, "Cu 3d": 0.037, "F 2p": 0.081}}, "ground_state": {"method": "r²SCAN+U", "program": "our DFT code", "energy_above_hull_meV_per_atom": 8, "magnetic_order": "antiferromagnetic"}, "notes_on_the_results": {"notes": ["Within 1.5 eV of the Fermi level the density of states, per eV and atom and averaged over about 0.1 eV, is highest (1.03) at the lower end of that range. Within 1.5 eV of the Fermi level it is lowest (0.000) at the upper end of that range.", "The remaining notes are on the crystal's structure and ground state.", "The electrons with a U may settle in several states, and this is the lowest that a search found in this cell.", "The crystal comes out as a metal with its U, which suits insulators: a U favours moments, and an order of charges or orbitals that would open a gap can be missed."]}, "run_times": {"this_property": ["Our DFT code, r²SCAN+U single point with density of states (40 atoms, 4×4×4 k-mesh, 8×8×8 k-mesh for the density of states, spin-polarised): 86 s on 16 vCPUs (Intel Xeon)."]}}